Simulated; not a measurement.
{"formula": "Tl2Cu2SnBr6", "space_group": "C2/m", "property": "band gap", "method": {"name": "HSE06, without phonons or spin–orbit coupling, but for the values that name the coupling", "program": "dft", "known_error": "In our tests on 80 compounds of Cu or Ag, HSE06 missed the measured gap by 0.35 eV on average, and was usually too narrow."}, "notes": ["HSE06's band edges were sought on its k-mesh, at points where the ground state's bands lie at or near their edges, and where its own levels pointed to a narrower gap. So a place that symmetry doesn't fix is usually taken from those bands, and is only rough.", "The change that spin–orbit coupling makes to the gap is from HSE06 made self-consistent with it.", "In our tests on five halides of Tl or Pb, HSE06's gap with the coupling was 0.4 to 1.0 eV narrower than the measured one.", "Coordinates of k are in the reciprocal axes of the conventional cell.", "The remaining notes are on the crystal's structure and ground state.", "r²SCAN binds monovalent Cu in halides too weakly against divalent Cu and the metal, by 0.3 to 0.5 eV for each Cu atom in our tests against measurement. So it makes the real CuCl, CuBr and CuI unstable, and halides with less Cu too stable."], "structure": {"cell": {"a": 13.48, "b": 7.68, "c": 7.795, "beta": 122.07}, "sites": [["Tl", "4i", 0.244, 0, 0.7173], ["Cu", "4i", 0.4542, 0, 0.3073], ["Sn", "2a", 0, 0, 0], ["Br", "4i", 0.2497, 0, 0.1464], ["Br", "8j", 0.0638, 0.2519, 0.328]], "relaxed_in": "r²SCAN+rVV10", "starting_structure": "a calculated one from the Alexandria database"}, "values": {"band_gap_eV": 2.46, "gap_type": "indirect", "valence_top_at": "near k = (0, 0.3, 0.5)", "conduction_bottom_at": "zone-boundary point k = (0, 0, 0.5)", "least_direct_gap_eV": 2.56, "least_direct_gap_at": "zone-boundary point k = (0, 0, 0.5)", "band_gap_with_spin_orbit_eV": 2.41, "least_direct_gap_with_spin_orbit_eV": 2.5}, "ground_state": {"method": "r²SCAN+rVV10", "program": "dft", "energy_above_hull_meV_per_atom": 98, "band_gap_eV": 1.63, "band_gap_with_spin_orbit_eV": 1.59, "magnetic_order": "none"}, "notes_on_the_results": {"notes": ["At their nearest, the two edges' k-points lie 0.24 Å⁻¹ apart."]}, "run_times": {"this_property": ["HSE06 single point with band energies, 2 runs (11 atoms): 9 s (16 k-points, bands at 2 k-points) and 12 s (3×3×3 k-mesh, bands at 8 k-points) on 16 vCPUs (AMD EPYC).", "HSE06+SOC single point with band energies (11 atoms, 16 k-points, bands at 2 k-points): 53 s on 16 vCPUs (AMD EPYC).", "Together these used 20 vCPU-minutes."]}}